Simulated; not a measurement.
{"subject": "Segregation of Ru in place of Rh to the Σ5 (310)[001] symmetric tilt boundary of RhAl (CsCl type)", "series": ["Guests in place of Rh at the Σ5 (310)[001] symmetric tilt boundary of RhAl (CsCl type), in which the guest changes", "Ru in place of Rh at the grain boundaries of RhAl (CsCl type), in which the boundary changes"], "method": "Plane-wave PAW r²SCAN, at a cutoff of 450 eV, with no spin–orbit coupling, zero-point energy or entropy. The periodic cell has 156 sites and one guest for every 0.84 nm² of the boundary, 8.9 Å from its images. Its size is fixed, and its second boundary, whose atoms are held, is 12.7 Å away. The learned potential PET-MAD proposed forms at the boundary from 34 starts. r²SCAN relaxed 4 of those forms, mostly the likeliest to be lowest. The perfect crystal, in a cell of 128 sites, was searched likewise. Throughout, the perfect crystal included, the guest replaces one Rh atom. It may prefer another sort of site, which isn't compared here. A guest beside a vacancy wasn't tried, and a large one may lie lower there. Relaxations ran to 0.015 eV/Å, looser than the program's default, on 5 k-points with a Gaussian smearing of 0.25 eV. Each energy is a single point on 27 k-points, at a smearing of 0.15 eV, with a search for lower electronic states, extrapolated to no smearing. In those the program solves a few k-points and interpolates to the rest, which isn't its default, and the search's trials take a coarser mesh. The other cells' meshes are about as dense. The other methods are such single points on r²SCAN's lowest structures, scaled to their own volume of RhAl: PBEsol (360 eV, lengths × 0.9977) and RPBE (360 eV, lengths × 1.0142). Neighbours are an element's atoms up to 1.25 times as far as its nearest. A Bader charge is left out where the program warned that the basins are ill-defined. A segregation energy is a form's energy less that of the guest's lowest form in the perfect crystal, so a negative one means that the boundary binds it. Whether the guest would dissolve or precipitate isn't tested.", "known_errors": "In our tests on 6 cases in conducting compounds, twice the area moved the lowest segregation energy by 0.03 eV on average (3% of the mean size, and at most 0.05 eV), and the change in the work of separation by 0.02 eV on average (2% of the mean size, and at most 0.03 eV). Harder searches on other potentials found a form over 0.05 eV lower, in the bulk or at the boundary, in 1 of 20 random cases, and on the faces in 1 of 20. The wider cells were of NiAl, RuAl and TiN, the searches were in those, ZrN and TaN, and neither had a silicide or an antisite.", "lab_check": "Too few measurements could be compared to pass or fail our segregation energies in conducting compounds. Against the only one, a loosely measured free energy in NiAl, r²SCAN bound the guest too strongly, by 438% of the measured size.", "clean_boundary": {"method": "r²SCAN", "crystal": "CsCl type", "sigma": 5, "disorientation_deg": 36.87, "energy_J_m2": 1.503, "excess_volume_A": 0.47, "work_of_separation_J_m2": 3.5, "roomiest_hole_radius_A": 2.24, "roomiest_hole_radius_in_the_bulk_A": 1.67, "repeat_in_coincidence_cells": 1, "found_by": "A search of 1,000 trials on interatomic potentials, ranked by the learned PET-MAD, varied the grains' slide, the boundary's number of atoms and its repeat, at the crystal's composition. r²SCAN relaxed the lowest candidates, and this is the lowest of those that ended soundly, or the simplest that ties with it."}, "in_the_perfect_crystal": [{"form": "in place of Rh", "r²SCAN": {"site_without_the_guest": {"neighbours": "8 Al at a mean 2.58 Å and 6 Rh at a mean 2.98 Å", "Voronoi_volume_A3": 13.2}, "guest_to_neighbours_A": {"Al": [2.56, 2.56, 2.56, 2.56, 2.56, 2.56, 2.56, 2.56], "Rh": [3.0, 3.0, 3.0, 3.0, 3.0, 3.0]}, "guest_Voronoi_volume_A3": 13.0, "largest_move_of_the_host_A": 0.02, "guest_Bader_charge_e": -2.42}}], "at_the_boundary": [{"form": "in place of Rh, 3.1 Å from the plane (the tightest site)", "such_places_per_nm2": 7.13, "r²SCAN": {"site_without_the_guest": {"neighbours": "8 Al at a mean 2.58 Å and 6 Rh at a mean 3.01 Å", "Voronoi_volume_A3": 13.3}, "guest_to_neighbours_A": {"Al": [2.48, 2.48, 2.56, 2.56, 2.6, 2.6, 2.61, 2.61], "Rh": [2.94, 2.99, 2.99, 2.99, 3.04, 3.14]}, "guest_Voronoi_volume_A3": 13.1, "largest_move_of_the_host_A": 0.03, "segregation_energy_eV": 0.16}}, {"form": "in place of Rh, on the plane (the roomiest site)", "such_places_per_nm2": 3.56, "r²SCAN": {"site_without_the_guest": {"neighbours": "8 Al at a mean 2.66 Å and 6 Rh at a mean 3.14 Å", "Voronoi_volume_A3": 15.0}, "guest_to_neighbours_A": {"Al": [2.59, 2.59, 2.59, 2.59, 2.67, 2.67, 2.67, 2.68], "Rh": [3.0, 3.0, 3.15, 3.15, 3.3, 3.3]}, "guest_Voronoi_volume_A3": 14.8, "largest_move_of_the_host_A": 0.03, "segregation_energy_eV": 0.21}}, {"form": "in place of Rh, 2.1 Å from the plane", "such_places_per_nm2": 7.13, "r²SCAN": {"site_without_the_guest": {"neighbours": "8 Al at a mean 2.61 Å and 5 Rh at a mean 2.98 Å", "Voronoi_volume_A3": 13.9}, "guest_to_neighbours_A": {"Al": [2.51, 2.51, 2.57, 2.57, 2.59, 2.59, 2.68, 2.69], "Rh": [2.9, 2.99, 3.0, 3.05, 3.05]}, "guest_Voronoi_volume_A3": 13.7, "largest_move_of_the_host_A": 0.04, "segregation_energy_eV": 0.37}}, {"form": "in place of Rh, 1.3 Å from the plane", "such_places_per_nm2": 7.13, "r²SCAN": {"site_without_the_guest": {"neighbours": "6 Al at a mean 2.56 Å and 5 Rh at a mean 2.87 Å", "Voronoi_volume_A3": 14.3}, "guest_to_neighbours_A": {"Al": [2.48, 2.49, 2.52, 2.52, 2.65, 2.66], "Rh": [2.52, 2.9, 2.98, 2.99, 2.99]}, "guest_Voronoi_volume_A3": 14.3, "largest_move_of_the_host_A": 0.02, "segregation_energy_eV": 0.65}}], "lowest_form": {"segregation_energy_eV": {"r²SCAN": 0.16, "PBEsol": 0.16, "RPBE": 0.15}, "agreement": "The methods agree on the sign. In r²SCAN, PBEsol and RPBE the guest prefers the bulk. They span 0.01 eV, or 6% of the largest."}, "structure": {"about": "The lowest form at the boundary, relaxed in r²SCAN, in Å, from the guest outwards. The boundary is normal to z.", "cell": [[8.936, 0.0, 0.0], [0.0, 9.419, 0.0], [0.0, 0.0, 25.427]], "atoms": "Ru 0.00 0.00 0.00; Al 1.48 -0.96 1.74; Al -1.49 -0.96 1.74; Al -1.48 0.90 -1.88; Al 1.48 0.90 -1.88; Al -1.48 -1.94 -0.91; Al 1.47 -1.94 -0.91; Al 1.48 1.85 1.09; Al -1.48 1.85 1.09; Rh 0.00 2.77 -0.98; Rh 2.99 0.00 -0.01; Rh -2.99 0.00 -0.01; Rh 0.00 -1.00 -2.82; Rh 0.00 -2.88 0.99; Rh 0.00 0.75 3.05; Rh 0.00 3.78 1.76; Rh 2.98 2.76 -0.98; Rh -2.98 2.76 -0.98; Rh 0.00 1.81 -3.81; Rh -2.98 -1.00 -2.81; Rh 2.98 -1.00 -2.81; Rh 2.98 -2.86 0.98; Rh -2.98 -2.86 0.98; Rh 0.00 -3.82 -1.91; Rh -2.98 0.75 3.05; Rh 2.98 0.75 3.05; Al -1.49 -0.97 4.34; Al 1.49 -0.97 4.34; Al -1.49 3.69 -2.82; Al 1.49 3.69 -2.82; Al 1.49 4.66 -0.01; Al -1.49 4.66 -0.01; Al 4.47 -0.97 1.75; Al -4.47 0.90 -1.90; Al -1.49 -0.10 -4.71; Al 1.49 -0.10 -4.71; Al 4.47 -1.95 -0.92; Al 4.47 1.86 1.10; Al -1.49 -2.89 -3.79; Al 1.49 -2.89 -3.79; Al -1.49 -3.82 3.05; Al 1.49 -3.82 3.05; Rh 2.97 3.77 1.75; Rh -2.98 3.77 1.75; Rh -2.98 1.80 -3.80; Rh 2.98 1.80 -3.80; Rh -2.98 -3.82 -1.90; Rh 2.98 -3.82 -1.90; Al -1.49 1.86 4.99; Al 1.49 1.86 4.99; Rh 0.00 3.78 4.34; Rh 0.00 -2.86 5.12; Rh 0.00 -1.95 -5.64; Rh 0.00 0.00 6.10; Al -4.46 -0.96 4.35; Al -4.47 3.69 -2.82; Al 4.47 4.66 -0.01; Rh -2.97 3.78 4.34; Rh 2.98 3.78 4.34; Al -4.47 -0.10 -4.71; Al -1.49 2.75 -5.69; Al 1.49 2.75 -5.69; Al -4.47 -2.89 -3.79; Rh -2.98 -2.86 5.12; Rh 2.98 -2.86 5.12; Rh 0.00 4.63 -4.71; Al -4.47 -3.82 3.04; Rh 0.00 0.80 -6.61; Rh -2.98 -1.95 -5.64; Rh 2.98 -1.95 -5.64; Rh -2.98 0.00 6.11; Rh 2.98 0.00 6.11; Al -4.47 1.86 4.99; Rh -2.98 4.63 -4.71; Rh 2.98 4.63 -4.71; Rh -2.98 0.80 -6.61; Rh 2.98 0.80 -6.61; Al -1.49 -1.95 7.01; Al 1.49 -1.95 7.01; Rh 0.00 2.75 7.07; Al -4.47 2.75 -5.69; Al -1.49 -3.86 -6.61; Al 1.49 -3.86 -6.61; Al -1.49 4.66 6.10; Al 1.49 4.66 6.10; Al -1.49 -1.07 -7.73; Al 1.49 -1.07 -7.73; Rh -2.97 2.75 7.07; Rh 2.98 2.75 7.07; Al -1.49 0.90 8.00; Al 1.49 0.90 8.00; Rh 0.00 3.66 -7.59; Al -4.47 -1.95 7.02; Al -1.49 1.76 -8.36; Al 1.49 1.76 -8.36; Al -4.47 -3.86 -6.61; Rh 0.00 -3.83 8.00; Al -4.46 4.66 6.10; Rh 0.00 -2.98 -8.37; Rh -2.98 3.66 -7.59; Rh 2.98 3.66 -7.59; Rh 0.00 -1.01 8.90; Al -4.47 -1.07 -7.73; Al -4.47 0.90 8.00; Rh -2.98 -3.83 8.00; Rh 2.98 -3.83 8.00; Rh -2.98 -2.98 -8.37; Rh 2.98 -2.98 -8.37; Rh -2.98 -1.01 8.90; Rh 2.98 -1.01 8.90; Al -4.47 1.76 -8.36; Rh 0.00 0.05 -9.66; Al -1.49 3.69 8.92; Al 1.49 3.69 8.92; Rh 0.00 1.80 9.90; Rh -2.98 0.05 -9.66; Rh 2.98 0.05 -9.66; Al -1.49 -2.89 9.89; Al 1.49 -2.89 9.89; Rh -2.98 1.80 9.90; Rh 2.98 1.80 9.90; Al -4.47 3.69 8.92; Al -1.49 4.61 -9.66; Al 1.49 4.61 -9.66; Al -1.49 -0.10 10.81; Al 1.49 -0.10 10.81; Al -1.49 1.76 -10.97; Al 1.49 1.76 -10.97; Al -4.47 -2.89 9.89; Rh 0.00 -2.98 -10.96; Al -4.47 4.61 -9.66; Al -4.47 -0.11 10.81; Rh -2.98 -2.98 -10.96; Rh 2.98 -2.98 -10.96; Al -1.49 -1.07 -11.60; Al 1.49 -1.07 -11.60; Rh 0.00 4.63 10.81; Rh 0.00 -1.96 11.74; Al -4.47 1.76 -10.97; Rh -2.98 4.63 10.81; Rh 2.98 4.63 10.81; Al -1.49 2.75 11.79; Al 1.49 2.75 11.79; Rh -2.98 -1.96 11.74; Rh 2.98 -1.96 11.74; Rh 0.00 3.66 -11.74; Al -4.47 -1.07 -11.60; Rh -2.98 3.66 -11.74; Rh 2.98 3.65 -11.74; Rh 0.00 0.80 12.70; Al -4.47 2.75 11.79; Rh -2.98 0.80 12.70; Rh 2.98 0.80 12.70; Al -1.49 -3.86 12.70; Al 1.49 -3.86 12.70; Al -4.47 -3.86 12.70"}, "run_times": ["relaxations with the learned potential PET-MAD, which propose the guest's sites, 2 runs (128 to 156 atoms): 49 to 75 s each on 16 vCPUs (Intel Xeon).", "r²SCAN relaxation, 8 runs (128 to 156 atoms): 104 to 513 s each on 8 vCPUs (AMD EPYC, Intel Xeon).", "r²SCAN single point, with a search for lower electronic states, in the DFT code, 2 runs (128 atoms): 32 to 41 s each on one H100.", "PBEsol stresses of the perfect crystal, for its lattice, in the DFT code (2 atoms): 10 s on 16 vCPUs (AMD EPYC).", "PBEsol single point, with a search for lower electronic states, in the DFT code, 3 runs (128 to 156 atoms): 18 to 23 s each on one H100.", "RPBE stresses of the perfect crystal, for its lattice, in the DFT code (2 atoms): 8 s on 16 vCPUs (AMD EPYC).", "RPBE single point, with a search for lower electronic states, in the DFT code, 2 runs (128 to 156 atoms): 18 to 27 s each on one H100.", "RPBE single point, with a search for lower electronic states, in the DFT code, 2 runs (128 to 156 atoms): 17 to 18 s each on one H200.", "r²SCAN single point, with a search for lower electronic states, in the DFT code, 5 runs (156 atoms): 481 to 1,532 s each on 16 vCPUs (AMD EPYC, Intel Xeon).", "PBEsol single point, with a search for lower electronic states, in the DFT code (156 atoms): 23 s on one H200."]}